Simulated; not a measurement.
{"formula": "PbSeBr6", "space_group": "R-3", "property": "relaxed structure and formation energy", "method": {"name": "r²SCAN+rVV10", "program": "dft"}, "notes": ["A learned potential took the relaxation's first steps, and DFT finished it. No distortion of lower symmetry was looked for, except any that an order of spins or orbitals brings, so the crystal may be unstable against one.", "The values with spin–orbit coupling rest on a further run, with no atom moved. All the others leave it out. In our tests on four compounds of Pb, formation energies lay 0.12 eV per atom below measured enthalpies on average without the coupling, and 0.03 below with it.", "The hull is built from a list of measured and predicted phases of these elements, in the same method. Most of those were relaxed by a learned potential and then loosely by DFT, which in a few left the potential's cell as it was.", "Without spin–orbit coupling, which lowers free atoms of Tl, Pb, Bi and Po, the cohesive energy is too high.", "The formation energy is relative to fcc Pb, trigonal Se and solid Br₂.", "Our list of phases has no other structure of this formula, so none was compared.", "Without spin–orbit coupling, the gap in r²SCAN+rVV10 of a compound of Pb, Bi or Po can be far wider than the real one, as it is in PbTe and Bi₂Te₃.", "With spin–orbit coupling a gap in r²SCAN+rVV10 is usually too narrow, so it needn't be nearer the real one than the gap without."], "values": {"formation_energy_eV_per_atom": -0.422, "energy_above_hull_meV_per_atom": 70, "cohesive_energy_eV_per_atom": 2.26, "band_gap_eV": 1.34, "gap_is_direct": false, "least_direct_gap_eV": 1.48, "density_g_per_cm3": 5.11, "volume_Å3_per_atom": 31.07, "magnetic_order": "none", "formation_energy_with_spin_orbit_eV_per_atom": -0.388, "band_gap_with_spin_orbit_eV": 1.16, "least_direct_gap_with_spin_orbit_eV": 1.16, "dimensions_of_bonding": 3, "is_polar": false, "nearest_neighbours_Å": {"Se–Br": 2.59, "Pb–Br": 3.03}, "neighbours": {"Pb": "6 Br at 3.03 Å [PbBr₆ octahedron]", "Se": "6 Br at 2.59 Å [SeBr₆ octahedron]", "Br": "1 Se at 2.59 Å and 1 Pb at 3.03 Å (Se–Br–Pb 126°)"}, "lowest_mixture_of_other_formulas": [{"formula": "SeBr4", "space_group": "C2/c", "share_of_atoms": 0.625, "formation_energy_eV_per_atom": -0.154, "structure_is_by_analogy": true}, {"formula": "PbBr2", "space_group": "Pnma", "share_of_atoms": 0.375, "formation_energy_eV_per_atom": -1.055, "structure_is_from": "the Materials Project"}], "energy_above_that_mixture_meV_per_atom": 70}, "structure": {"cell": {"a": 6.749, "c": 18.904}, "sites": [["Pb", "3a", 0, 0, 0], ["Se", "3b", 0, 0, 0.5], ["Br", "18f", -0.0004, 0.3727, 0.089]], "relaxed_in": "r²SCAN+rVV10", "before_relaxation": {"source": "a calculated one from the Alexandria database", "space_group": "R-3", "cell": {"a": 6.957, "c": 19.218}, "sites": [["Pb", "3a", 0, 0, 0], ["Se", "3b", 0, 0, 0.5], ["Br", "18f", 0.0121, 0.3715, 0.0892]]}}, "notes_on_the_results": {"notes": ["Through its 6 Br, Pb shares corners with 6 Se. Through its 6 Br, Se shares corners with 6 Pb.", "No moments survive from a start with parallel spins.", "The band gap is indirect, from Γ to the zone-boundary point k = (0, 0.5, 1). The least direct gap lies at Γ. Here k is in the reciprocal axes of the conventional cell."], "on_the_method": {"known_error": "On compounds with a large volume per atom in our tests, it missed measured formation enthalpies by 0.06 eV per atom and volumes by 1.7% on average. Its competing phases and elements may have used any of our builds. Put on one zero, their energies agreed within 0.13 meV per atom in nine of ten, but about one magnetic run in fifty ended in another state."}}, "run_times": {"relaxation_and_ground_state": ["The learned potential PET-MAD, first guess at the structure, which DFT may not use (8 atoms): 9 s on 4 vCPUs (Intel Xeon).", "r²SCAN+rVV10 single point, 3 runs (8 atoms): from 7 s (3×3×3 k-mesh) to 17 s (196 k-points) on 4 vCPUs (Intel Xeon), summing to 36 s.", "r²SCAN+rVV10 relaxation (8 atoms, 50 k-points, 5 steps): 14 s on 4 vCPUs (Intel Xeon).", "r²SCAN+rVV10 single point with band energies, 2 runs (8 atoms, 50 k-points): 9 s (bands at 10 k-points) and 14 s (bands at 41 k-points) on 4 vCPUs (Intel Xeon).", "r²SCAN+rVV10+SOC single point with band energies, 2 runs (8 atoms, 3×3×3 k-mesh): 6 s (bands at 8 k-points) and 11 s (with a search for the band edges over many further k-points) on 16 vCPUs.", "Together these used 10 vCPU-minutes."]}}